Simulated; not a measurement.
{"formula": "Ni2ZrIn", "space_group": "Fm-3m", "property": "thermal expansion", "method": {"name": "the quasi-harmonic approximation to first order (Grüneisen's relation), by finite displacements in r²SCAN", "program": "The DFT code for the forces and stresses, with our own scripts for the phonons and their sums", "known_error": "In our test of r²SCAN on 24 metals, mostly elements, the mean coefficient near 300 K was typically 10% from the measured one, and nine in ten were within 27%."}, "notes": ["The phonons are frozen waves at 2 special wavevectors, in supercells of up to 16 atoms, with the crystal pulled and pushed by up to 0.8%.", "The modes and the stiffness are kept as at 0 K, so above 300 K a real crystal's coefficient usually rises further than these do.", "The full quasi-harmonic approximation, which lets the crystal soften as it swells, is no surer than the first order. Here the full approximation takes each frequency as a straight line in the strain. In our test on seven cubic crystals, a fifth to a third of its rise over the first-order value came from that simplification.", "In our test, a finer set of wavevectors typically moved the Grüneisen parameter of a group of modes by under 0.1, but by up to 0.4, and its mean frequency by up to 6%.", "The listed modes are at the volume of 0 K, and their Grüneisen parameters are for pressure from all sides. A single mode's is less sure than a group's, above all at a low frequency.", "Left out are defects, melting and other changes of phase, and any anharmonicity beyond the modes' shift with strain.", "A mean coefficient is over the directions, and at one temperature unless a range is named. The bulk moduli are Reuss's bound. Those at 0 and 300 K are the static lattice's at those temperatures' volumes, so they have only the softening that comes from swelling. The modes are grouped by frequency, and their Grüneisen parameters are weighted by heat capacity. Those, the thermal pressures and any compliances are at the volume of 0 K with zero-point motion, and the mean coefficient is the thermal pressure over three times the modulus there.", "Wavevectors q are in the reciprocal axes of the conventional cell."], "values": {"mean_linear_expansion_at_300_K_1e-6_per_K": 12.5, "mean_linear_expansion_by_temperature_1e-6_per_K": {"100 K": 9.2, "200 K": 11.8, "300 K": 12.5, "400 K": 12.7, "500 K": 12.9, "700 K": 13.0, "1000 K": 13.2, "1300 K": 13.3}, "mean_linear_expansion_from_300_to_1000_K_1e-6_per_K": 12.9, "fully_quasi_harmonic_expansion_at_300_K_1e-6_per_K": 13.5, "electrons_part_of_expansion_1e-6_per_K": 0.1, "mean_gruneisen_parameter_at_300_K": 2.15, "mean_frequency_by_third_of_the_modes_cm-1": {"lowest": 85, "middle": 144, "highest": 193}, "gruneisen_parameter_by_third_of_the_modes": {"lowest": 2.3, "middle": 2.1, "highest": 2.2}, "part_of_mean_expansion_by_third_of_the_modes_1e-6_per_K": {"lowest": 4.4, "middle": 4.0, "highest": 4.0}, "thermal_pressure_at_300_K_MPa_per_K": 5.6, "zero_point_swelling_percent_of_volume": 0.39, "volume_at_300_K_Å3_per_atom": 15.58, "density_at_300_K_g_per_cm3": 8.62, "static_bulk_modulus_GPa": 153, "bulk_modulus_at_0_K_GPa": 151, "bulk_modulus_at_300_K_GPa": 146, "heat_capacity_at_constant_pressure_at_300_K_J_per_K_mol_atoms": 25.0, "specific_heat_at_300_K_J_per_g_K": 0.31, "electrons_part_of_heat_capacity_J_per_K_mol_atoms": 0.5, "calculated_wavevectors": [{"at": "q = (1/4, 1/4, 1/4)", "percent_of_zone": 25.0, "modes_as_cm-1_and_gruneisen_parameter": [[53, 1.5], [53, 1.5], [96, 2.8], [98, 3.7], [98, 3.7], [116, 2.0], [172, 2.05], [179, 2.1], [179, 2.1], [193, 2.1], [193, 2.12], [193, 2.12]]}, {"at": "q = (3/4, 1/4, 1/4)", "percent_of_zone": 75.0, "modes_as_cm-1_and_gruneisen_parameter": [[67, 2.6], [81, 1.6], [97, 2.2], [112, 1.9], [130, 1.9], [146, 2.2], [147, 2.2], [159, 2.1], [164, 2.2], [200, 2.2], [202, 2.34], [205, 2.05]]}]}, "structure": {"cell": {"a": 6.269}, "sites": [["Ni", "8c", 0.25, 0.25, 0.25], ["Zr", "4a", 0, 0, 0], ["In", "4b", 0.5, 0.5, 0.5]], "relaxed_in": "r²SCAN", "starting_structure": "a calculated one from the Materials Project"}, "ground_state": {"method": "r²SCAN", "program": "dft", "energy_above_hull_meV_per_atom": 1, "magnetic_order": "none"}, "notes_on_the_results": {"notes": ["The wavevectors were chosen by the learned potentials PET-OMAD and PET-MAD, which give 13.6 and 12.4 × 10⁻⁶/K for the mean coefficient at 300 K, on structures that the potentials relaxed and DFT didn't. In our tests such a set typically missed a denser one's mean coefficient by 1%, and one time in ten by 4%.", "No mode at these wavevectors has a negative Grüneisen parameter.", "In DFT the crystal has no imaginary mode at the wavevectors that were calculated for these numbers, near the volume that zero-point motion gives it. The electrons are smeared by 0.25 eV, which can hide an instability that comes from states near the Fermi level. The crystal is stable throughout the zone in the learned potentials PET-OMAD, PET-MAD and PET-OMat, on structures that the potentials relaxed and DFT didn't.", "A separate calculation of its harmonic spectrum, by frozen waves, found no imaginary mode at its own wavevectors."]}, "run_times": {"this_property": ["The learned potential PET-OMAD, relaxation, and quasi-harmonic phonons in supercells (4-atom unit cell): 48 s on 4 vCPUs (AMD EPYC).", "The learned potential PET-MAD, relaxation, and quasi-harmonic phonons in supercells (4-atom unit cell): 67 s on 4 vCPUs (AMD EPYC).", "The learned potential PET-OMat, relaxation, and quasi-harmonic phonons in supercells (4-atom unit cell): 47 s on 4 vCPUs (AMD EPYC).", "r²SCAN single point, 6 runs (4 atoms, 13×13×13 k-mesh): 7 to 13 s each on 4 vCPUs (AMD EPYC), summing to 57 s.", "r²SCAN single point, 12 runs (16 atoms, 128 k-points): 14 to 24 s each on 16 vCPUs (AMD EPYC), summing to 4.0 min.", "Together these used 79 vCPU-minutes."]}}